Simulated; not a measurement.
{"formula": "LaRhIrSb2", "space_group": "P4/nmm", "property": "Mössbauer parameters", "of": {"nucleus": "121Sb"}, "method": {"name": "r²SCAN", "program": "dft", "known_error": "In our tests its isomer shifts missed 16 measured ones by 0.5 mm/s on average, and its quadrupole couplings missed 83 measured ones of various elements, three of them Sb's, by 10% in the median."}, "notes": ["The parameters are for atoms at rest. Velocities are for the γ ray of 37.13 keV. The coupling is eQVzz, for the ground level's tabulated quadrupole moment Q of −543 mb (Stone, IAEA, INDC(NDS)-0833, 2021). A site's number counts its element's sites in the structure's order.", "The hyperfine field rests on the calculated magnetic order, leaves out its orbital and dipolar parts, and isn't given as a value. At Sb in Pd₂MnSb it was 15% too large (Phys. Rev. C 13, OSTI 7362589).", "The isomer shift is against InSb, from the density at the nucleus by a straight line that is fitted to the measured shifts of 16 sites. In our tests that line put InSb itself at +0.47 mm/s, and not at zero. How well it ranks similar crystals hasn't been tested.", "Spin–orbit coupling is left out, which can move the gradients at and beside Ir and Sb. In our tests it moved some heavy elements' by next to nothing, and Bi's in Bi₂Se₃ by over half.", "The gradients are those of the magnetic state, whose order, uneven filling of the orbitals or slight distortion can give a site a gradient or an asymmetry that the structure's symmetry forbids.", "The remaining notes are on the crystal's structure and ground state.", "The magnetic orders were compared without spin–orbit coupling, which is strong on Rh, and can change which is lowest."], "caution": "The crystal's structure or ground state is in some doubt; see the notes after the results.", "values": {"sites": {"Sb1": {"isomer_shift_mm_per_s": 2.14, "quadrupole_coupling_mm_per_s": 4.66, "Vzz_1e21_V_per_m2": -10.6, "asymmetry": 0, "Vzz_axis": "along c", "contact_hyperfine_field_T": null}, "Sb2": {"isomer_shift_mm_per_s": 2.22, "quadrupole_coupling_mm_per_s": 0.62, "Vzz_1e21_V_per_m2": -1.41, "asymmetry": 0, "Vzz_axis": "along c (towards a neighbouring Ir)", "contact_hyperfine_field_T": null}}, "mean_isomer_shift_mm_per_s": 2.18}, "structure": {"origin_choice": 2, "cell": {"a": 4.592, "c": 10.402}, "sites": [["La", "2c", 0.25, 0.25, 0.2487], ["Rh", "2a", 0.75, 0.25, 0], ["Ir", "2c", 0.25, 0.25, 0.6201], ["Sb", "2b", 0.75, 0.25, 0.5], ["Sb", "2c", 0.25, 0.25, 0.8707]], "relaxed_in": "r²SCAN", "starting_structure": "a calculated one from the Open Quantum Materials Database"}, "ground_state": {"method": "r²SCAN", "program": "dft", "energy_above_hull_meV_per_atom": 0, "magnetic_order": "antiferromagnetic", "kind_of_order_is_decided_in_this_method": false}, "notes_on_the_results": {"notes": ["At Sb1 the calculation gives a contact hyperfine field of zero.", "At Sb2 the calculation gives a contact hyperfine field of size 7.3 T.", "By Löwdin's projections, Sb1's valence shell holds 1.52 s and 3.35 p electrons, of which the p orbital along the axis of Vzz holds 1.22 electrons, and the two across it 1.07 each on average; Sb2's valence shell holds 1.51 s and 3.46 p electrons, of which the p orbital along the axis of Vzz holds 1.14 electrons, and the two across it 1.16 each on average. These counts move charge from anions to cations, so they compare only between sites with like neighbours, and to about 0.03 electron. In our tests an imbalance of under 0.2 electron followed the gradient poorly. In a few test crystals an s electron was worth about −19 mm/s of shift, and a p electron +1.", "The remaining notes are on the crystal's structure and ground state.", "The magnetic order is undecided, since the lowest states are too close to rank with confidence. DFT often gives a metal weak moments that the real one lacks, so this one's may not be real."]}, "run_times": {"this_property": ["r²SCAN single point with electric field gradients, 2 runs (20 atoms, spin-polarised): 36 s (256 k-points) and 49 s (484 k-points) on 16 vCPUs (AMD EPYC).", "r²SCAN single point (20 atoms, 256 k-points, spin-polarised): 62 s on 16 vCPUs (AMD EPYC).", "Together these used 39 vCPU-minutes."]}}